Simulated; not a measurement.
{"formula": "Tl", "space_group": "P6_3/mmc", "property": "relaxed structure and ground state", "method": {"name": "LDA", "program": "dft", "in_general": "The crystal is relaxed with density functional theory in a plane-wave PAW code, using LDA, the local density approximation, with spin. DFT starts from a learned potential's guess (PET-MAD or PET-OMat) where that lies near the starting structure, and from the starting structure too where the guess goes far. A few collinear magnetic orders are tried wherever a moment survives, and the relaxation keeps the starting symmetry unless such an order lowers it. All this is at 0 K, for perfectly ordered crystals, without zero-point energy, spin–orbit coupling, a Hubbard U or long-range dispersion forces."}, "values": {"volume_Å3_per_atom": 27.25, "density_g_per_cm3": 12.45, "formation_energy_eV_per_atom": 0.0, "band_gap_eV": 0.0, "magnetic_order": "none"}, "structure": {"cell": {"a": 3.407, "c": 5.422}, "sites": [["Tl", "2c", "1/3", "2/3", 0.25]], "relaxed_in": "LDA", "starting_structure": "a measured one from the Crystallography Open Database", "before_relaxation": {"space_group": "P6_3/mmc", "cell": {"a": 3.456, "c": 5.525}, "sites": [["Tl", "2c", "1/3", "2/3", 0.25]]}}, "measured": ["Measured at 297 K: a = 3.456 Å and c = 5.525 Å (Wyckoff, Crystal Structures, volume 1, 1963; COD 9008519). The relaxed volume is 4.6% smaller."], "notes_on_the_results": {"notes": ["Relaxed Tl: space group P6_3/mmc, 2 atoms in the primitive cell, 27.25 Å³ per atom, 12.45 g/cm³", "Neighbours: Tl has 12 Tl (6 at 3.35 and 6 at 3.41 Å) [anticuboctahedron].", "Formation energy: 0.000 eV per atom, from hcp Tl (space group P6_3/mmc).", "Magnetism: no moments survive from a start with parallel spins.", "Band gap (LDA): none, so it is a metal. The density of states at the Fermi level, averaged over about 0.1 eV, is 0.39 per eV per atom."]}, "run_times": {"this_calculation": ["LDA single point (2 atoms, 196 k-points, spin-polarised): 1 s on 4 vCPUs (AMD EPYC).", "LDA relaxation, 2 runs (2 atoms, 6 steps): 10 s (4,800 k-points) and 17 s (2,025 k-points) on 4 vCPUs (AMD EPYC).", "LDA single point with band energies (2 atoms, 1,152 k-points, bands at 300 k-points): 3 s on 4 vCPUs (AMD EPYC).", "Together these used 2.1 vCPU-minutes."]}}